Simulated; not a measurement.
{"formula": "Ti2RuZn", "space_group": "P4/mmm", "property": "orbital make-up of the electronic states", "method": {"name": "r²SCAN, with Löwdin's projections of the states", "program": "our DFT code", "known_error": "In our tests on 61 crystals, our DFT code and VASP agreed within 0.05 eV on a centre and 1 point on a share nine times in ten, but another choice of orbitals often changes a share by 10 to 60% of itself, and typically moves a centre by 0.1 eV, or by 0.3 for an early metal's d and 0.7 for a metal's p."}, "notes": ["Our DFT code projects the states on free atoms' orbitals, made orthogonal by Löwdin's method, and our own script averages over energy, so counts and shares are approximate.", "A shell's centre is the mean energy of the middle 80% of its filled states, over all its element's atoms, and its marks are the means around their 10% and 90% points. Its count includes its share of the bonds, so a formally empty shell has one too.", "In our tests against measurement (in arXiv:1505.05245 and arXiv:2007.11150), r²SCAN put the d states of Zn and Cd 1.6 to 3.2 eV too high.", "Energies are from the Fermi level, and states are counted down to −12 eV, or −17 for Ti 3d and Zn 3d. A shell may have gaps between its marks, so its centre is a mean and needn't be a level. Weight in a distant band can pull a mark far out, and the centre too.", "Densities of states are of both spins, and are converged to about 5%, except beside narrow peaks and in dips. Those at the Fermi level are averaged over about 0.1 eV, so beside a steep edge they take in its tail.", "The rest of the states lies in shells that aren't named, such as most elements' outer s, or in no orbital, as between the atoms. Most metals' empty p shells aren't projected on, so their neighbours' counts and shares take in part of that weight."], "structure": {"cell": {"a": 4.378, "c": 3.091}, "sites": [["Ti", "2e", 0, 0.5, 0.5], ["Ru", "1a", 0, 0, 0], ["Zn", "1c", 0.5, 0.5, 0]], "relaxed_in": "r²SCAN", "starting_structure": "a calculated one from the Alexandria database"}, "values": {"filled_shells": {"Ti 3d": {"electrons_per_atom": 3.0, "centre_eV": -1.98, "lower_mark_eV": -4.4, "upper_mark_eV": -0.3}, "Ru 4d": {"electrons_per_atom": 7.4, "centre_eV": -2.84, "lower_mark_eV": -4.1, "upper_mark_eV": -1.7}, "Zn 3d": {"electrons_per_atom": 9.9, "centre_eV": -7.43, "lower_mark_eV": -7.6, "upper_mark_eV": -7.3}}, "states_at_the_fermi_level_per_eV_per_atom": 0.34, "mean_states_per_eV_per_atom_in_ranges_from_the_fermi_level": {"−1.5 to 0 eV": 0.67, "−0.3 to 0 eV": 0.61, "0 to 0.3 eV": 0.28, "0 to 1.5 eV": 1.14}, "shares_at_the_fermi_level_percent": {"Ti 3d": 67, "Ru 4d": 11, "Zn 3d": 1, "the rest": 21}, "states_at_the_fermi_level_per_eV_per_atom_of_its_element": {"Ti 3d": 0.46, "Ru 4d": 0.15, "Zn 3d": 0.012}}, "ground_state": {"method": "r²SCAN", "program": "our DFT code", "energy_above_hull_meV_per_atom": 71, "magnetic_order": "none"}, "notes_on_the_results": {"notes": ["Within 1.5 eV of the Fermi level the density of states, per eV and atom and averaged over about 0.1 eV, is highest (2.05) at the upper end of that range. Within 1.5 eV of the Fermi level it is lowest (0.28) at +0.15 eV."]}, "run_times": {"this_property": ["Our DFT code, r²SCAN single point with density of states (4 atoms, 768 k-points, 4,725-point k-mesh for the density of states): 43 s on 4 vCPUs (Intel Xeon)."]}}